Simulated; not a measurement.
{"formula": "Fe2P", "space_group": "Pnma", "property": "vacancy", "of": {"defect": "Fe vacancy", "site": ["Fe", "4c", 0.0227, 0.25, 0.1642], "charge": 0}, "method": {"name": "r²SCAN supercell, relaxed in a fixed cell", "program": "dft", "known_error": "In 25 pure metals the vacancy's energy was 0.3 eV from the measured one on average and up to 1.1 eV off; no alloy or metallic compound was checked, and of magnetic compounds only two oxides, whose O vacancies were 0.3 and 0.9 eV too high."}, "notes": ["It is in a ferromagnetic supercell of 72 atoms that repeats every 9.5 Å.", "In the compound the chemical potential of Fe is at most its element's, and wherever it is lower, the vacancy costs less by as much.", "An element's sites are numbered in the order in which the structure lists them.", "The remaining notes are on the crystal's structure and ground state.", "r²SCAN puts the magnetic metals Cr, Fe and Co too low in energy beside many of their compounds, so one that has been made can seem unstable, most of all where that element is among its competing phases.", "r²SCAN can give a metal moments that are too large, or that the real one lacks, and can choose the wrong order."], "values": {"formation_energy_with_its_atom_put_in_its_element_eV": 1.04, "the_same_with_no_atom_moved_eV": 1.11, "element_as": "ferromagnetic bcc Fe (space group Im-3m)", "change_of_net_moment_muB": -2.4}, "structure": {"cell": {"a": 5.948, "b": 3.422, "c": 6.542}, "sites": [["Fe", "4c", 0.0227, 0.25, 0.1642], ["Fe", "4c", 0.146, 0.25, 0.5665], ["P", "4c", 0.278, 0.25, 0.8739]], "relaxed_in": "r²SCAN", "starting_structure": "a calculated one from the Materials Cloud three-dimensional crystals database, as copied in the data set Massive Atomic Diversity"}, "ground_state": {"method": "r²SCAN", "program": "dft", "energy_above_hull_meV_per_atom": 7, "magnetic_order": "ferromagnetic"}, "notes_on_the_results": {"notes": ["Of the sites that DFT relaxed, the cheapest is Fe1.", "Relaxing moves the nearest atoms: 5 P by 0.05 Å inwards on average; 8 Fe by 0.02 Å outwards on average.", "A learned potential (PET-OMat) gave DFT its first guesses, and found no other low minimum by pushing the atoms around this vacancy. Also relaxed: Fe2, 0.03 eV higher (its largest move is Fe's 0.10 Å)."]}, "run_times": {"this_property": ["The learned potential PET-OMat, relaxations of a supercell with a vacancy (71 atoms, 2 defect positions): 42 s on 16 vCPUs (AMD EPYC).", "r²SCAN relaxation in a fixed cell, 3 runs (24 k-points, spin-polarised): from 3.2 min (72 atoms, 4 steps) to 3.8 min (71 atoms, 5 steps) on 16 vCPUs (AMD EPYC), summing to 10 min.", "r²SCAN single point, 5 runs (spin-polarised): from 81 s (12 atoms, 1,080 k-points) to 18 min (71 atoms, 180 k-points) on 16 vCPUs (AMD EPYC), summing to 40 min.", "r²SCAN single point (12 atoms, 144 k-points, spin-polarised): 18 s on 4 vCPUs (AMD EPYC).", "Together these used 14 vCPU-hours.", "Its runs, timed or not, include those on the perfect crystal, but not any shared ones behind its element's energy."]}}